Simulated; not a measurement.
{"formula": "Sn2I3Cl", "space_group": "C2/m", "property": "relaxed structure and formation energy", "method": {"name": "r²SCAN+rVV10", "program": "our DFT code"}, "notes": ["A learned potential took the relaxation's first steps, and DFT finished it. No distortion of lower symmetry was looked for, except any that an order of spins or orbitals brings, so the crystal may be unstable against one.", "The values with spin–orbit coupling rest on a further run, with no atom moved. All the others leave it out. In our tests on six compounds, our DFT code and VASP differed by 0.01 eV per atom on average in the coupling's effect on the formation energy.", "The hull is built from a list of measured and predicted phases of these elements, in the same method. Most of those were relaxed by a learned potential and then loosely by DFT, which in a few left the potential's cell as it was.", "A label such as Sn1 counts that element's sites, in the structure's order.", "The formation energy is relative to grey Sn, solid I₂ and Cl₂ molecules.", "Our list of phases has no other structure of this formula, so none was compared.", "The gap of a halide in r²SCAN+rVV10 is typically 25 to 35% too narrow, by our tests.", "With spin–orbit coupling a gap in r²SCAN+rVV10 is usually too narrow, so it needn't be nearer the real one than the gap without."], "structure": {"cell": {"a": 17.898, "b": 4.433, "c": 12.472, "beta": 117.29}, "sites": [["Sn", "4i", 0.1155, 0, 0.4318], ["Sn", "4i", 0.3697, 0, 0.1724], ["I", "4i", 0.1492, 0, 0.0128], ["I", "4i", 0.2692, 0, 0.3761], ["I", "4i", 0.4452, 0, 0.7762], ["Cl", "4i", 0.0686, 0, 0.6528]], "relaxed_in": "r²SCAN+rVV10", "before_relaxation": {"source": "a calculated one from the Alexandria database", "space_group": "C2/m", "cell": {"a": 18.289, "b": 4.553, "c": 12.853, "beta": 118.46}, "sites": [["Sn", "4i", 0.1164, 0, 0.4405], ["Sn", "4i", 0.3675, 0, 0.1755], ["I", "4i", 0.1503, 0, 0.0042], ["I", "4i", 0.2652, 0, 0.3768], ["I", "4i", 0.4469, 0, 0.7631], ["Cl", "4i", 0.0721, 0, 0.6518]]}}, "values": {"formation_energy_eV_per_atom": -0.674, "energy_above_hull_meV_per_atom": 32, "cohesive_energy_eV_per_atom": 2.77, "band_gap_eV": 2.26, "gap_is_direct": false, "least_direct_gap_eV": 2.28, "density_g_per_cm3": 4.94, "volume_Å3_per_atom": 36.64, "magnetic_order": "none", "formation_energy_with_spin_orbit_eV_per_atom": -0.656, "band_gap_with_spin_orbit_eV": 2.08, "least_direct_gap_with_spin_orbit_eV": 2.09, "dimensions_of_bonding": 3, "is_polar": false, "nearest_neighbours_Å": {"Sn–Cl": 2.95, "Sn–I": 3.07}, "neighbours": {"Sn1": "2 Cl at 2.96 and 3.23 Å and 5 I (1 at 3.13, 2 at 3.20 and 2 at 3.22 Å)", "Sn2": "2 Cl at 2.95 Å and 5 I (3 at 3.07 to 3.11 and 2 at 3.51 to 3.73 Å)", "I1": "3 Sn (2 at 3.11 and 1 at 3.51 Å, the nearest two 91° apart)", "I2": "4 Sn (1 at 3.13, 2 at 3.22 and 1 at 3.73 Å)", "I3": "3 Sn (1 at 3.07 and 2 at 3.20 Å)", "Cl": "4 Sn (2 at 2.95, 1 at 2.96 and 1 at 3.23 Å)"}, "lowest_mixture_of_other_formulas": [{"formula": "SnICl", "space_group": "Pnma", "share_of_atoms": 0.5, "formation_energy_eV_per_atom": -0.889, "structure_is_from": "the Materials Project"}, {"formula": "SnI2", "space_group": "P3m1", "share_of_atoms": 0.5, "formation_energy_eV_per_atom": -0.523, "structure_is_by_analogy": true}], "energy_above_that_mixture_meV_per_atom": 32}, "notes_on_the_results": {"notes": ["Through its 5 I and 2 Cl, Sn1 shares edges with 9 Sn, and a corner with 1 Sn. Through its 5 I and 2 Cl, Sn2 shares edges with 8 Sn, and a corner with 1 Sn.", "The strongest bonds, judged by their lengths, form a three-dimensional network, which would be layers without the Sn–I bonds of 3.51 Å or more.", "No moments survive from a start with parallel spins.", "The band gap is indirect, from the zone-boundary point k = (1, 0, −0.5) to a point near k = (0.83, 0, −0.61). At their nearest, the two edges' k-points lie 0.11 Å⁻¹ apart. The least direct gap lies at a point near k = (1.04, 0, −0.39). Here k is in the reciprocal axes of the conventional cell."], "on_the_method": {"known_error": "On compounds with a large volume per atom in our tests, it missed measured formation enthalpies by 0.06 eV per atom and volumes by 1.7% on average. Its competing phases and elements may have used any of our builds. Put on one zero, their energies agreed within 0.13 meV per atom in nine of ten, but about one magnetic run in fifty ended in another state."}}, "run_times": {"relaxation_and_ground_state": ["The learned potential PET-MAD, first guess at the structure, which DFT may not use (12 atoms): 11 s on 4 vCPUs (Intel Xeon).", "Our DFT code, r²SCAN+rVV10 single point, 2 runs (12 atoms, 24 k-points): 17 s and 27 s (spin-polarised) on 4 vCPUs (Intel Xeon).", "Our DFT code, r²SCAN+rVV10 relaxation, 2 runs (12 atoms): 8 s (24 k-points, 9 steps) and 13 s (108 k-points, 2 steps) on 16 vCPUs.", "Our DFT code, r²SCAN+rVV10 single point with band energies (12 atoms, 24 k-points, bands at 63 k-points): 16 s on 16 vCPUs (Intel Xeon).", "Our DFT code, r²SCAN+rVV10 single point with band energies (12 atoms, 24 k-points, bands at 17 k-points): 28 s on 4 vCPUs (Intel Xeon).", "Our DFT code, r²SCAN+rVV10+SOC single point with band energies, 2 runs (12 atoms, 24 k-points): 26 s (bands at 13 k-points) and 35 s (with a search for the band edges over many further k-points) on 16 vCPUs (Intel Xeon).", "Together these used 32 vCPU-minutes."]}}